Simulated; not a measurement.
{"formula": "BaSrSn2Bi", "space_group": "Imm2", "property": "electric field gradients and quadrupole couplings", "method": {"name": "r²SCAN+rVV10", "program": "dft", "known_error": "In our tests on 74 crystals, 83 quadrupole couplings of various elements lay typically 10% from the measured ones, and within 25% four times in five, though small ones can be far off."}, "notes": ["The gradients are for atoms at rest. Vzz is the tensor's principal value of largest size. A coupling is the size of eQVzz/h, for the isotope's tabulated quadrupole moment Q (Stone, IAEA, INDC(NDS)-0833, 2021, and for Bi arXiv:2503.19488). A site's number counts its element's sites in the structure's order. The gradients are calculated with harder PAW data than usual, which can change the gradients at elements other than Bi by about a tenth.", "Spin–orbit coupling is left out, which can move the gradients at and beside Sn and Bi. In our tests it moved some heavy elements' by next to nothing, and Bi's in Bi₂Se₃ by over half."], "caution": "Some of these results are doubtful; see the notes after them.", "values": {"sites": {"Ba": {"Vzz_1e21_V_per_m2": 5.07, "asymmetry": 0.49, "isotope": "137Ba", "quadrupole_coupling_size_MHz": 28.9, "highest_NQR_line_MHz": 15.0}, "Sr": {"Vzz_1e21_V_per_m2": 3.84, "asymmetry": 0.41, "isotope": "87Sr", "quadrupole_coupling_size_MHz": 28.3, "highest_NQR_line_MHz": 4.65}, "Sn1": {"Vzz_1e21_V_per_m2": -12.4, "asymmetry": 0.27}, "Sn2": {"Vzz_1e21_V_per_m2": -17.8, "asymmetry": 0.12}, "Bi": {"Vzz_1e21_V_per_m2": 84.5, "asymmetry": 0.52, "Vzz_axis": "along c (towards a neighbouring Sn)", "isotope": "209Bi", "quadrupole_coupling_size_MHz": 862, "highest_NQR_line_MHz": 141}}}, "structure": {"cell": {"a": 4.677, "b": 4.966, "c": 15.743}, "sites": [["Ba", "2a", 0, 0, 0], ["Sr", "2b", 0, 0.5, 0.2462], ["Sn", "2a", 0, 0, 0.407], ["Sn", "2b", 0, 0.5, 0.7987], ["Bi", "2a", 0, 0, 0.5914]], "relaxed_in": "r²SCAN+rVV10", "starting_structure": "a calculated one from the Alexandria database"}, "ground_state": {"method": "r²SCAN+rVV10", "program": "dft", "energy_above_hull_meV_per_atom": 95, "magnetic_order": "none"}, "notes_on_the_results": {"notes": ["By Löwdin's projections, Bi's p orbital along the axis of Vzz holds 0.94 electrons, and the two across it 1.35 each on average. These counts move charge from anions to cations, so they compare only between sites with like neighbours, and to about 0.03 electron. In our tests such counts followed large changes of a gradient, but not always those of about 10%.", "At Ba, Sr, Sn1 and Sn2, a coarser mesh of k-points may change the gradient by up to a quarter, or by 0.04 × 10²¹ V/m² where it is small."]}, "run_times": {"this_property": ["r²SCAN+rVV10 single point with electric field gradients, 2 runs (5 atoms, 800 eV cutoff): 46 s (1,125 k-points) and 59 s (2,304 k-points) on 16 vCPUs (AMD EPYC).", "r²SCAN+rVV10 single point (5 atoms, 480 k-points): 41 s on 4 vCPUs (Intel Xeon).", "Together these used 31 vCPU-minutes."]}}